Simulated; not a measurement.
{"formula": "TlHg5Br11", "space_group": "C2/m", "property": "orbital make-up of the electronic states", "method": {"name": "r²SCAN+rVV10, with Löwdin's projections of the states", "program": "our DFT code", "known_error": "In our tests on 61 crystals, our DFT code and VASP agreed within 0.05 eV on a centre and 1 point on a share nine times in ten, but another choice of orbitals often changes a share by 10 to 60% of itself, and typically moves a centre by 0.1 eV, or by 0.3 for an early metal's d and 0.7 for a metal's p."}, "notes": ["Our DFT code projects the states on free atoms' orbitals, made orthogonal by Löwdin's method, and our own script averages over energy, so counts and shares are approximate.", "A shell's centre is the mean energy of the middle 80% of its filled states, over all its element's atoms, and its marks are the means around their 10% and 90% points. Its count includes its share of the bonds, so a formally empty shell has one too.", "Energies are from the valence-band top, and states are counted down to −17 eV. A shell may have gaps between its marks, so its centre is a mean and needn't be a level. Weight in a distant band can pull a mark far out, and the centre too.", "The shares of the highest filled and the lowest empty state are means over any states that are degenerate with them. Those within 0.3 eV can differ, since a flatter band nearby can outweigh that state.", "These states are calculated without spin–orbit coupling, which would split Br 4p, Hg 5d and Tl 6p.", "The remaining notes are on the crystal's structure and ground state.", "Without spin–orbit coupling, the gap in r²SCAN+rVV10 of a halide of Tl or Pb is typically about 10% too narrow.", "With spin–orbit coupling a gap in r²SCAN+rVV10 is usually too narrow, so it needn't be nearer the real one than the gap without."], "caution": "Some of these results are doubtful; see the notes after them.", "structure": {"cell": {"a": 12.01, "b": 14.783, "c": 6.727, "beta": 117.83}, "sites": [["Tl", "2a", 0, 0, 0], ["Hg", "2b", 0, 0.5, 0], ["Hg", "8j", 0.1856, 0.1674, 0.6851], ["Br", "2c", 0, 0, 0.5], ["Br", "4i", 0.3514, 0, 0.5957], ["Br", "8j", 0.0754, 0.221, 0.2912], ["Br", "8j", 0.205, 0.3774, 0.9163]], "relaxed_in": "r²SCAN+rVV10", "starting_structure": "a calculated one from the Materials Project"}, "values": {"filled_shells": {"Tl 6s": {"electrons_per_atom": 2.0, "centre_eV": -3.38, "lower_mark_eV": -4.0, "upper_mark_eV": -0.6}, "Tl 6p": {"electrons_per_atom": 0.8, "centre_eV": null, "lower_mark_eV": null, "upper_mark_eV": -0.8}, "Hg 5d": {"electrons_per_atom": 9.9, "centre_eV": -5.64, "lower_mark_eV": -6.3, "upper_mark_eV": -4.6}, "Br 4p": {"electrons_per_atom": 5.5, "centre_eV": -1.45, "lower_mark_eV": -4.0, "upper_mark_eV": -0.3}}, "shares_within_0.3_eV_of_the_valence_band_top_percent": {"Br 4p": 92, "Hg 5d": 5, "Tl 6s": 2, "the rest": 2}, "shares_within_0.3_eV_of_the_conduction_band_bottom_percent": {"Br 4p": 38, "Hg 5d": 4, "Tl 6p": 2, "the rest": 56}, "shares_of_the_highest_filled_state_percent": {"Br 4p": 84, "Tl 6s": 13, "Hg 5d": 2, "the rest": 1}, "shares_of_the_lowest_empty_state_percent": {"Br 4p": 37, "Hg 5d": 5, "the rest": 57}}, "ground_state": {"method": "r²SCAN+rVV10", "program": "our DFT code", "energy_above_hull_meV_per_atom": 7, "magnetic_order": "none"}, "notes_on_the_results": {"notes": ["Part of Tl 6p lies far down, among the s bands, which pull its lower mark down to −14.1 eV, and can pull its centre too, which comes out at −4.04 eV, so neither is given as a value.", "The rest of the states lies in shells that aren't named, such as most elements' outer s, or in no orbital, as between the atoms. At the conduction-band bottom it is so large that the named shells are a poor description. Most metals' empty p shells aren't projected on, so their neighbours' counts and shares take in part of that weight."]}, "run_times": {"this_property": ["Our DFT code, r²SCAN+rVV10 single point with density of states (17 atoms, 45 k-points, 490-point k-mesh for the density of states): 61 s on 16 vCPUs (Intel Xeon)."]}}